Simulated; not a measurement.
{"material": "amorphous Si₈₄Sr₁₆ oxynitride with 74% N", "nominal_atomic_percent": {"N": 42.42, "O": 14.9, "Si": 35.85, "Sr": 6.83}, "how_its_cells_were_made": "The learned potential PET-MAD-S 1.6 cooled 6 melts of about 102 atoms (starting temperature 4000 to 4300 K) at 88 to 94 K/ps, with its pressure corrected to DFT's, to 45% of their starting temperature, and then to 300 K in a few ps. VASP, in r²SCAN+rVV10 without spin, then relaxed each glass's atoms and volume at 0 K. Springs kept the hot anions from pairing. So fast a quench leaves more disorder than a real glass has, and the composition may really crystallise or unmix.", "cell": "Number 6 of 6. One cell's values scatter about the glass's.", "atoms_in_the_cell": {"N": 42, "O": 16, "Si": 36, "Sr": 7}, "structure": {"method": "A learned potential's quench, last relaxed in r²SCAN+rVV10 by our DFT code.", "cubic_cell_side_angstrom": 10.944, "positions_angstrom": {"N": [[1.78, 7.11, 1.11], [0.74, 4.51, 1.85], [10.88, 2.37, 3.74], [6.13, 9.81, 3.76], [7.68, 6.2, 5.02], [5.06, 3.91, 8.51], [5.61, 6.67, 9.49], [2.77, 5.55, 5.53], [0.06, 3.44, 10.02], [10.39, 9.39, 7.53], [7.84, 9.21, 8.01], [8.52, 6.34, 2.23], [2.76, 3.18, 4.1], [10.25, 8.37, 0.83], [4.36, 0.55, 10.44], [3.31, 5.6, 2.73], [2.44, 3.65, 7.63], [10.34, 6.05, 10.92], [7.15, 4.93, 0.3], [1.65, 1.34, 5.95], [8.05, 7.5, 10.48], [3.61, 9.12, 2.7], [3.02, 3.05, 10.43], [9.39, 3.71, 1.42], [3.02, 7.52, 7.36], [6.21, 1.15, 8.49], [1.96, 9.88, 1.03], [4.58, 9.44, 8.38], [3.41, 1.15, 1.98], [7.18, 0.95, 1.93], [5.39, 6.12, 6.75], [4.82, 7.48, 4.85], [2.93, 5.64, 9.47], [7.2, 3.74, 2.97], [1.55, 10.66, 3.79], [1.13, 7.88, 9.39], [5.37, 2.32, 3.54], [5.2, 4.84, 4.49], [8.81, 10.27, 10.21], [6.15, 9.47, 10.17], [6.45, 2.79, 6.11], [3.58, 9.64, 5.61]], "O": [[9.06, 0.92, 7.82], [0.52, 10.41, 9.76], [1.63, 1.51, 8.74], [7.46, 5.41, 8.53], [0.92, 5.9, 7.51], [8.68, 9.86, 2.27], [3.85, 0.77, 4.55], [4.02, 8.18, 0.1], [4.02, 1.64, 7.27], [0.65, 3.83, 5.77], [9.96, 7.4, 4.55], [2.02, 9.96, 7.7], [5.3, 2.75, 0.93], [8.3, 0.27, 4.56], [1.14, 1.41, 0.41], [9.76, 4.79, 3.94]], "Si": [[2.52, 0.04, 5.12], [3.95, 1.86, 0.41], [2.03, 6.68, 8.53], [1.86, 5.71, 2.03], [6.37, 2.38, 2.2], [4.64, 9.03, 4.17], [9.58, 9.97, 0.84], [3.36, 4.09, 9.01], [10.64, 4.41, 0.38], [6.05, 6.22, 5.14], [1.68, 4.76, 6.61], [5.32, 10.83, 9.26], [9.16, 10.32, 8.26], [0.77, 9.38, 8.55], [9.16, 7.05, 0.8], [5.8, 5.46, 8.2], [7.53, 10.78, 3.18], [8.0, 4.7, 1.76], [10.44, 3.73, 2.86], [3.49, 4.76, 4.17], [1.23, 2.61, 4.76], [0.71, 10.81, 0.35], [4.99, 8.28, 9.66], [0.47, 7.4, 10.92], [8.98, 6.28, 3.93], [7.71, 9.04, 9.72], [3.87, 6.72, 6.14], [2.86, 8.45, 1.25], [3.35, 9.18, 7.24], [5.49, 2.44, 7.54], [6.16, 3.44, 4.51], [2.56, 10.6, 2.47], [1.38, 2.43, 10.08], [7.19, 6.1, 10.07], [2.41, 1.96, 7.38], [3.78, 1.95, 3.47]], "Sr": [[10.32, 9.72, 4.47], [6.43, 10.7, 6.2], [5.44, 10.21, 1.35], [8.43, 2.02, 10.11], [4.61, 5.21, 0.59], [9.22, 7.07, 7.03], [9.13, 2.35, 5.76]]}}, "density": {"method": "The volume that VASP's r²SCAN+rVV10 gave after the learned potential's quench.", "known_error": "It was 4% from the measured density (root mean square) in 45 oxide glasses and dense films.", "g_per_cm3": 3.13}, "thermal_conductivity": {"method": "Calculated by the harmonic theory of Allen and Feldman, in r²SCAN+rVV10 without spin, by our plane-wave PAW DFT code. That relaxed the cell's atoms again at its volume, to 0.003 eV/Å, and found its force constants by perturbation theory, at 500 eV and Γ. They were interpolated to 4×4×4 wavevectors. The long-ranged forces of the Born charges are left out in this cell, where the filled and empty levels at that k-point, which may be a defect's, lie within 0.5 eV, and the levels there are smeared by 0.05 eV. A mode's diffusivity sums its couplings to the others by the heat flux, and we gave that sum's delta function a Gaussian's standard deviation of 1.5 meV, which is four spacings of the lower half of the modes. The modes have Bose–Einstein statistics, and the structure is frozen at every temperature. Anharmonicity, the long free paths of sound waves, any electrons' heat and a film's interfaces are left out.", "known_error": "It usually reads low, and it failed its check on films. For about 55 bulk oxide glasses at room temperature, it gave a median 0.8 of the measured value, and 0.65 to 1.1 for eight in ten. About a quarter of those were measured as diffusivities, which we multiplied by our own heat capacities. For 19 oxide and nitride films the median was 0.8 too, but that range was 0.5 to 1.6, and it predicted the changes between one laboratory's films no better than assuming none. In–Zn and In–Ga–Zn oxides read 0.45 to 0.75, and no oxide of Hf or Zr could be checked. Other temperatures are nearly unchecked, and the cold values can be much lower still, as Si₃N₄'s was at 100 K.", "at_300_k_w_per_m_k": 0.904, "along_x_y_and_z_at_300_k_w_per_m_k": [0.835, 0.905, 0.97], "by_temperature_w_per_m_k": {"100 K": 0.367, "150 K": 0.57, "200 K": 0.72, "250 K": 0.827, "300 K": 0.904, "400 K": 1.0, "500 K": 1.06, "600 K": 1.09}}, "run_times": ["r²SCAN+rVV10 relaxation, perturbation theory and Allen–Feldman sums in our DFT code (101 atoms): 454 s on 16 vCPUs (AMD EPYC)."]}